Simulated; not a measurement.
{"formula": "Na2PbMnBr8", "space_group": "P2/m", "property": "band gap", "method": {"name": "HSE06, without phonons or spin–orbit coupling", "program": "dft", "known_error": "In our tests on 44 magnetic insulators of 3d metals, HSE06 missed the measured gap, mostly an edge of absorption, by 0.7 eV on average, and was usually too wide."}, "notes": ["The least direct gap is taken within one spin.", "Spin–orbit coupling, which is left out, may narrow or close this gap.", "In our tests on 186 insulators with lead, it took 0.3 eV off the gap in the median, and up to 1.4.", "HSE06's band edges were sought on its k-mesh, at points where the ground state's bands lie at or near their edges, and where its own levels pointed to a narrower gap. So a place that symmetry doesn't fix is usually taken from those bands, and is only rough.", "HSE06 can hold up moments and open a false gap in a compound that is really a metal, as many with one d electron or a mixed valence are.", "HSE06 with spin–orbit coupling isn't set up here for magnets.", "Coordinates of k are in the reciprocal axes of the conventional cell.", "The remaining notes are on the crystal's structure and ground state.", "r²SCAN+U+rVV10 can choose the wrong magnetic order, or give one to a crystal that really has none."], "caution": "The crystal's structure or ground state is in some doubt; see the notes after the results.", "structure": {"cell": {"a": 6.48, "b": 8.152, "c": 7.092, "beta": 108.88}, "sites": [["Na", "2i", 0, 0.2539, 0], ["Pb", "1c", 0, 0, 0.5], ["Mn", "1f", 0, 0.5, 0.5], ["Br", "2m", 0.2613, 0, 0.2504], ["Br", "2n", 0.2324, 0.5, 0.2874], ["Br", "4o", 0.2568, 0.272, 0.7297]], "relaxed_in": "r²SCAN+U+rVV10 (U = 1.7 eV on Mn)", "starting_structure": "a calculated one from the Alexandria database"}, "values": {"band_gap_eV": 0.24, "gap_type": "between opposite spins", "valence_top_at": "near k = (0.08, 0.5, 0.25)", "conduction_bottom_at": "zone-boundary point k = (0.5, 0, −0.5)", "least_direct_gap_eV": 0.76, "least_direct_gap_at": "zone-boundary point k = (0.5, 0, −0.5)", "band_gap_with_spin_orbit_eV": null, "sizes_of_the_largest_moments_within_atomic_spheres_μB": {"Mn": 3.98, "Br": 0.19, "Pb": 0.15}}, "ground_state": {"method": "r²SCAN+U+rVV10", "program": "dft", "energy_above_hull_meV_per_atom": 87, "band_gap_eV": 0.0, "band_gap_with_spin_orbit_eV": 0.0, "magnetic_order": "ferromagnetic", "kind_of_order_is_decided_in_this_method": false}, "notes_on_the_results": {"notes": ["The valence top is in the minority spin, and the conduction bottom in the other.", "The remaining notes are on the crystal's structure and ground state.", "The magnetic order is undecided, since the lowest states are too close to rank with confidence.", "The crystal comes out as a metal with its U, which suits insulators: a U favours moments, and an order of charges or orbitals that would open a gap can be missed."]}, "run_times": {"this_property": ["HSE06 single point with band energies, 3 runs (12 atoms, 48 k-points, spin-polarised): from 24 s (bands at 6 k-points) to 38 s (bands at 5 k-points) on 32 vCPUs, summing to 94 s.", "PBEsol+U single point, 2 runs (12 atoms, 8 k-points, spin-polarised): 5 to 9 s each on 4 vCPUs.", "PBEsol+U search for the lowest filling of the orbitals (12 atoms, 8 k-points, spin-polarised, light settings): 10 s on 4 vCPUs (Intel Xeon).", "Together these used 52 vCPU-minutes."]}}